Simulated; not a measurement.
{"title": "Dissociative adsorption, on bare Mo(110): AlMe₂(OiPr) monomer dissociates at its bond to Me", "sort": "dissociative adsorption", "process": "Steps of this sort occur in chemical vapour and atomic layer deposition. These molecules and this surface are one of many combinations that were calculated for comparison, and need not be a working process.", "equation": "AlMe₂(OiPr) → AlMe(OiPr)* + Me*", "notation": "A star marks what is bound to the surface. Me is methyl and OiPr is isopropoxo. AlMe₂(OiPr) arrives as a monomer. Such compounds can form dimers or chains, and the energies leave out what it takes to part those.", "surface": "bare Mo(110)", "molecules": ["AlMe₂(OiPr), isopropoxodimethylaluminium (DMAI)"], "series": [{"series": "on several surfaces: AlMe₂(OiPr) monomer dissociates at its bond to Me", "what_changes": "the surface", "here": "bare Mo(110)"}, {"series": "on bare Mo(110): a precursor of Al dissociates at its bond to Me", "what_changes": "the rest of the precursor", "here": "AlMe₂(OiPr) monomer"}], "method": {"slab": "The slab was cut from the bulk crystal, with 4 atomic layers. The lowest 2 are held at the bulk's places. The cell has r²SCAN+rVV10's own lattice constants. For this record DFT relaxed all but the 32 held atoms of the slab's 64 (Mo₆₄), in a periodic cell of 10.89 by 10.89 Å at 109° (1.12 nm²) that is 27.5 Å high.", "dft": "Plane-wave PAW DFT in our DFT code, with a cutoff of 540 eV (around which the plane waves fade out), a 3×3 mesh of k-points centred on Γ, Gaussian smearing of 0.2 eV and a dipole correction. Each gas is one molecule in a box, at the same cutoff. Structures were converged on r²SCAN+rVV10's own forces, to 0.03 eV/Å unless a doubt says otherwise, by our optimiser, in which a learned potential only chooses the next point. Each energy is then a single point with a search for lower electronic states, magnetic ones included. The values in rev-vdW-DF2 and RPBE are such single points on r²SCAN+rVV10's structures, and not those methods' own minima or saddles. RPBE has no dispersion term, so can put a state that dispersion binds, as it does a large adsorbed molecule, far too high.", "search": "Paths were searched with the potential PET-MAD (PET-MAD-S 1.6, learned from r²SCAN without spin), with D3(BJ) added. From 4 choices of reacting atoms it relaxed 288 poses with the bonds half made, tried to climb from 40 of them to saddles, and drove the bonds from 20 other starts, and found 10 paths, repeats included. The choices were of these sorts: over one Mo atom; with the molecule's Al brought to a Mo atom bonded to ten Mo, and its C to a Mo atom bonded to ten Mo. A second learned potential made 186 further searches for saddles and relaxed 200 poses of the adsorbed gas. The path that is given began as the second potential's proposal. 6 of the lowest paths were then tried in DFT. The record gives one that runs downhill from the gas if there is one, and otherwise the lowest, preferring those without side reactions. Each saddle has a negative curvature in DFT, and was followed down on both sides. A lower path, or another reaction altogether, may exist. Any barrier between the gas and the path's start wasn't searched for in DFT.", "zero_point_terms": "They are harmonic, from the vibrations of 12 atoms at and around the reacting bonds, with all the others held. Each is for r²SCAN+rVV10's own states, and needn't suit a method whose value is between others. None is given for a value whose free molecule isn't wholly among those atoms.", "warnings": "The optimiser's points go through the program's interface for dynamics, which can warn of a trajectory's energy whenever the search jumps to an unrelated structure. A real change of electronic state at a given structure shows against its single point, and is then listed as a doubt."}, "known_errors": ["This sort of step missed our check against measurements. Against 10 barriers from the gas to the dissociation of H₂, CH₄ and NH₃ on elemental metals, derived from experiments, r²SCAN+rVV10 was off by 0.34 eV on average (55% of their mean size), and too low in 9. Of 24 differences over 0.3 eV between those cases, r²SCAN+rVV10 had the right sign in 24, and was off by 0.26 eV (35%) on average. Most of the references are for a rigid face, where ours relaxes. That of H₂ on Ru is on the way in from the gas, where ours is a later saddle. No precursor was checked.", "In 97 random steps of this kind, searched with one potential, a second search with twice the tries found a path more than 0.1 eV lower, or one with no barrier, in 16, where barriers averaged 0.9 eV. Three slower ones hadn't ended, and neither search can find a mechanism that wasn't among its routes.", "On our structures, mostly of non-metals, VASP's single points repeated 133 of r²SCAN+rVV10's barriers to 0.008 eV on average (1% of their mean size), and 159 reaction energies to 0.012 eV (1%). A finer k-mesh moved such values by under 0.01 eV on average (under 1%), and by 0.17 eV at most.", "Energies are electronic ones, extrapolated to no smearing, with no zero-point, thermal or entropy terms and no spin–orbit coupling. They hold for this slab and coverage, and the slab's size wasn't varied for this case."], "doubts": ["Some of these results are doubtful; see the notes after them."], "reacting_bonds": {"site_and_mechanism": "with the molecule's Al brought to a Mo atom bonded to ten Mo, and its C to a Mo atom bonded to ten Mo", "bonds_to_break": ["Al65–C70"], "pairs_that_the_search_drew_together": ["Al65–Mo52", "C70–Mo64"]}, "outcome": "One saddle was found on the path.", "values": [{"quantity": "barrier, for a later part of the step", "definition": "The energy of the saddle less that of the path's start.", "eV": {"r²SCAN+rVV10": 0.09, "rev-vdW-DF2": 0.07, "RPBE": 0.05}, "agreement": "The slab's 2 methods with dispersion span 0.02 eV.", "zero_point_term_to_add_eV": {"r²SCAN+rVV10": -0.03}}, {"quantity": "saddle's energy from the gas, for a later part of the step", "definition": "The energy of the saddle less that of the reactants apart. It's negative where the saddle lies below the gas's level.", "eV": {"r²SCAN+rVV10": -2.96, "rev-vdW-DF2": -2.61, "RPBE": -0.89}, "agreement": "The slab's 2 methods with dispersion agree on the sign, and span 0.35 eV, or 12% of r²SCAN+rVV10's value. RPBE, without dispersion, has the same sign as r²SCAN+rVV10."}, {"quantity": "reverse barrier, for a part of the step", "definition": "The energy of the saddle less that of the path's end.", "eV": {"r²SCAN+rVV10": 0.31, "rev-vdW-DF2": 0.27, "RPBE": 0.23}, "agreement": "The slab's 2 methods with dispersion span 0.04 eV, or 13% of r²SCAN+rVV10's value.", "zero_point_term_to_add_eV": {"r²SCAN+rVV10": 0.02}}, {"quantity": "reaction energy", "definition": "The energy of the path's end less that of the reactants apart. It's negative where the step releases energy. The product is the minimum in which this path ends, and may not be the lowest.", "eV": {"r²SCAN+rVV10": -3.26, "rev-vdW-DF2": -2.88, "RPBE": -1.13}, "agreement": "The slab's 2 methods with dispersion agree on the sign, and span 0.38 eV, or 12% of r²SCAN+rVV10's value. RPBE, without dispersion, has the same sign as r²SCAN+rVV10."}, {"quantity": "reaction energy to the lowest product found", "definition": "The same equation's energy, to the lowest product of a separate search over sites and conformers, which a learned potential proposed and DFT relaxed. No path to that product was calculated. This case's series take this value. Its route or site, before it relaxed: over one Mo atom. In it Al65 is bonded to O77, C70, Mo49, Mo54, Mo50 and Mo53; C66 is bonded to H67, H69, H68, Mo52, Mo56 and Mo51.", "eV": {"r²SCAN+rVV10": -3.45, "rev-vdW-DF2": -3.05, "RPBE": -1.33}, "agreement": "The slab's 2 methods with dispersion agree on the sign, and span 0.40 eV, or 12% of r²SCAN+rVV10's value. RPBE, without dispersion, has the same sign as r²SCAN+rVV10."}], "rate_constants": {"about": "log₁₀ of rates in s⁻¹ over one saddle at one site, by harmonic transition-state theory. Each takes its method's energies, and r²SCAN+rVV10's quantum vibrations of the atoms that the zero-point terms cover, with those under 50 cm⁻¹ raised to that. The spread is that of the methods with dispersion. It isn't the whole error, since tunnelling, other paths, anharmonic motion and the other atoms' entropy are left out. None is given where a barrier is too low for the theory, or from a molecule that the method binds by under 3kT. They haven't been checked against measurements, and aren't rates of growth or etching.", "tables": [{"of": "From the path's start over the saddle. The molecule can desorb instead, so this doesn't rank gases by how readily they react. That saddle is only a later part's, and an earlier one may lie higher.", "rates": [{"celsius": 100, "log10_per_second": {"r²SCAN+rVV10": 11.9, "rev-vdW-DF2": null, "RPBE": null}}]}, {"of": "Backwards from the path's end over the saddle. That saddle is only a later part's, and an earlier one may lie higher.", "rates": [{"celsius": 100, "log10_per_second": {"r²SCAN+rVV10": 8.3, "rev-vdW-DF2": 8.8, "RPBE": 9.3}, "spread_in_decades": 0.5}, {"celsius": 200, "log10_per_second": {"r²SCAN+rVV10": 9.3, "rev-vdW-DF2": 9.7, "RPBE": 10.0}, "spread_in_decades": 0.4}, {"celsius": 300, "log10_per_second": {"r²SCAN+rVV10": 9.9, "rev-vdW-DF2": 10.3, "RPBE": 10.5}, "spread_in_decades": 0.4}, {"celsius": 400, "log10_per_second": {"r²SCAN+rVV10": 10.3, "rev-vdW-DF2": 10.6, "RPBE": 10.9}, "spread_in_decades": 0.3}]}]}, "notes": ["In the potential, 1 of the 10 paths that were found reached the product with no saddle."], "states": {"about": "All of these are r²SCAN+rVV10's, unless a key names another method. An atom's number is its place in the cell, and a bonded neighbour is any atom within about 1.3 times the sum of the covalent radii, which at a saddle can be a mere contact. Energies count from the surface before the step, with any arriving gas far away. An imaginary wavenumber is from DFT's curvature along a direction that the optimiser's model gave, so its size is a lower limit. Where a molecule has no bound empty level, its LUMO is a state of its box. A d band's centre is taken from 10 eV below the Fermi level to 5 eV above. The dipole is the whole cell's, and is positive where its positive end is on top.", "in_order": [{"state": "the surface before the step", "is": "a minimum", "bonded_neighbours_Å": {"Mo52": "10 Mo at 2.65 to 3.14", "Mo64": "10 Mo at 2.65 to 3.15"}, "bader_charges_e": {"Mo52": -0.07, "Mo64": -0.07}, "work_function_eV": 4.74, "d_band_centres_from_the_fermi_level_eV": {"Mo52": -0.34, "Mo64": -0.34}, "dipole_e_Å": 0.08}, {"state": "the arriving gas", "is": "a molecule of AlC₅H₁₃O", "lengths_Å": {"Al65–C70": 1.95}, "bonded_neighbours_Å": {"Al65": "O77 1.70, C66 1.94, C70 1.95", "C70": "H71 1.09, H73 1.09, H72 1.09, Al65 1.95"}, "bader_charges_e": {"Al65": 2.4, "C70": -0.75}, "homo_lumo_gap_eV": {"r²SCAN+rVV10": 5.97}}, {"state": "the path's start", "is": "a minimum", "energy_eV": -3.05, "lengths_Å": {"Al65–C70": 2.52, "Al65–Mo52": 2.79, "C70–Mo64": 2.32}, "bonded_neighbours_Å": {"Mo52": "10 Mo at 2.68 to 3.14, Al65 2.79", "Mo64": "C70 2.32, 10 Mo at 2.63 to 3.26, Al65 2.66", "Al65": "O77 1.87, C66 1.95, C70 2.52, Mo64 2.66, Mo52 2.79, Mo49 2.82", "C70": "H71 1.10, H73 1.10, H72 1.15, Mo64 2.32, Mo60 2.47, Al65 2.52"}, "bader_charges_e": {"Mo52": -0.1, "Mo64": 0.02, "Al65": 1.71, "C70": -0.54, "sum over the atoms from the gas": -0.48}, "work_function_eV": 3.88, "dipole_e_Å": 0.59, "other_bonds_since_the_reactants": "Mo49–Al65, Mo49–O77, Mo60–C70, Mo60–H72, Mo61–O77 and Mo64–Al65 formed"}, {"state": "the saddle", "is": "a saddle", "energy_eV": -2.96, "lengths_Å": {"Al65–C70": 2.98, "Al65–Mo52": 2.71, "C70–Mo64": 2.36}, "imaginary_wavenumber_per_cm": 186, "bonded_neighbours_Å": {"Mo52": "10 Mo at 2.69 to 3.14, Al65 2.71", "Mo64": "C70 2.36, 10 Mo at 2.59 to 3.28, Al65 2.73", "Al65": "O77 1.87, C66 1.96, Mo52 2.71, Mo64 2.73, Mo49 2.80", "C70": "H73 1.10, H71 1.10, H72 1.14, Mo64 2.36, Mo60 2.37"}, "bader_charges_e": {"Mo52": -0.14, "Mo64": 0.05, "Al65": 1.6, "C70": -0.49, "sum over the atoms from the gas": -0.56}, "work_function_eV": 3.86, "dipole_e_Å": 0.6, "other_bonds_since_the_reactants": "Mo49–Al65, Mo49–O77, Mo60–C70, Mo60–H72, Mo61–O77 and Mo64–Al65 formed"}, {"state": "the path's end", "is": "a minimum", "energy_eV": -3.26, "lengths_Å": {"Al65–C70": 3.5, "Al65–Mo52": 2.73, "C70–Mo64": 2.45}, "bonded_neighbours_Å": {"Mo52": "10 Mo at 2.70 to 3.14, Al65 2.73", "Mo64": "H73 2.13, C70 2.45, 10 Mo at 2.64 to 3.26, Al65 2.76", "Al65": "O77 1.87, C66 1.96, Mo52 2.73, Mo49 2.75, Mo64 2.76", "C70": "H72 1.11, H71 1.12, H73 1.14, Mo60 2.26, Mo59 2.37, Mo64 2.45"}, "bader_charges_e": {"Mo52": -0.12, "Mo64": -0.04, "Al65": 1.58, "C70": -0.58, "sum over the atoms from the gas": -0.62}, "work_function_eV": 3.83, "dipole_e_Å": 0.62, "other_bonds_since_the_reactants": "Mo49–Al65, Mo49–O77, Mo59–C70, Mo60–C70, Mo61–O77, Mo64–Al65 and Mo64–H73 formed"}]}, "structures": {"about": "Positions in Å of the reacting groups and the atoms that hold them, with the vacuum along +z. The slab is periodic in its plane, so two bonded atoms may be printed a cell apart. The minima and saddles are r²SCAN+rVV10's.", "the path's start": "Mo49 3.65 5.11 12.65; Mo52 4.52 2.58 12.63; Mo59 -0.02 -0.05 12.54; Mo60 -0.90 2.61 12.66; Mo61 0.92 5.22 12.64; Mo64 1.74 2.47 12.61; Al65 2.96 3.41 14.79; C66 3.25 2.85 16.64; H67 4.25 3.12 16.98; H68 3.18 1.76 16.69; H69 2.53 3.26 17.35; C70 0.60 2.55 14.63; H71 0.88 1.68 15.23; H72 -0.54 2.41 14.64; H73 0.65 3.43 15.29; C74 3.66 6.32 16.28; C75 2.39 6.29 15.47; C76 1.12 6.22 16.30; O77 2.39 5.17 14.52; H78 4.53 6.28 15.62; H79 3.70 5.48 16.98; H80 3.70 7.25 16.85; H81 2.34 7.20 14.84; H82 0.24 6.19 15.65; H83 1.12 5.34 16.94; H84 1.05 7.11 16.93", "the saddle": "Mo49 3.64 5.11 12.64; Mo52 4.52 2.57 12.62; Mo59 0.00 -0.03 12.57; Mo60 -0.94 2.62 12.65; Mo61 0.92 5.19 12.65; Mo64 1.73 2.45 12.60; Al65 3.09 3.39 14.77; C66 3.22 2.80 16.64; H67 4.22 3.00 17.03; H68 3.08 1.72 16.67; H69 2.49 3.25 17.32; C70 0.42 2.10 14.52; H71 0.51 1.06 14.89; H72 -0.69 2.31 14.65; H73 0.79 2.71 15.35; C74 3.58 6.26 16.31; C75 2.30 6.19 15.51; C76 1.05 6.03 16.33; O77 2.35 5.09 14.53; H78 4.45 6.29 15.65; H79 3.67 5.41 16.99; H80 3.57 7.17 16.91; H81 2.21 7.11 14.90; H82 0.17 6.00 15.68; H83 1.08 5.12 16.93; H84 0.94 6.88 17.01", "the path's end": "Mo49 3.65 5.13 12.63; Mo52 4.52 2.57 12.63; Mo59 0.00 0.00 12.61; Mo60 -0.96 2.58 12.63; Mo61 0.93 5.17 12.68; Mo64 1.77 2.47 12.62; Al65 3.13 3.50 14.78; C66 3.15 2.92 16.66; H67 4.10 3.17 17.14; H68 3.06 1.83 16.69; H69 2.35 3.35 17.26; C70 0.20 1.63 14.32; H71 0.17 0.58 14.71; H72 -0.49 2.20 14.97; H73 1.24 2.01 14.63; C74 3.67 6.38 16.28; C75 2.40 6.34 15.46; C76 1.14 6.28 16.28; O77 2.41 5.21 14.53; H78 4.55 6.33 15.63; H79 3.71 5.55 16.99; H80 3.71 7.32 16.83; H81 2.36 7.25 14.82; H82 0.26 6.27 15.62; H83 1.12 5.39 16.90; H84 1.07 7.16 16.92"}, "notes_on_the_results": {"doubts": ["At the path's start Al65–C70 parted already. No saddle was located for that, and one may lie higher."]}, "run_times": ["search for the step's paths with the learned potential PET-MAD and D3(BJ) (84 atoms): 2,605 s on 16 vCPUs (Intel Xeon).", "first guesses at the step's saddles with the learned potential PET-MAD and D3(BJ) (84 atoms): 257 s on 16 vCPUs (Intel Xeon).", "searches for saddles and their ends with a learned potential, and not DFT, 3 runs (84 atoms): 12 to 190 s each on one shared H100.", "turning groups about their bonds, with no energies: 2 s on 4 vCPUs (Intel Xeon).", "relaxations with a learned potential, and not DFT, 2 runs (84 atoms): 35 to 55 s each on one shared H100.", "checks of the proposed structures with the learned potential PET-MAD and D3(BJ), 2 runs (84 atoms): 27 to 105 s each on 8 vCPUs (AMD EPYC).", "r²SCAN+rVV10 relaxation in our DFT code, with the learned potential PET-MAD choosing the steps, 9 runs (64 to 84 atoms): 102 to 668 s each on 16 vCPUs (AMD EPYC, AMD EPYC 9755, Intel Xeon).", "r²SCAN+rVV10 single point in our DFT code, with a search for lower electronic states, 12 runs (64 to 84 atoms): 618 to 2,320 s each on 16 vCPUs (AMD EPYC, AMD EPYC 9755, Intel Xeon).", "r²SCAN+rVV10 relaxation of a molecule in our DFT code, with the learned potential PET-MAD choosing the steps (20 atoms): 46 s on 8 vCPUs (AMD EPYC).", "r²SCAN+rVV10 single point of a molecule in our DFT code, with a search for lower electronic states (20 atoms): 35 s on 8 vCPUs (AMD EPYC).", "r²SCAN+rVV10 search for saddles and their ends in our DFT code, with the learned potential PET-MAD choosing the steps (84 atoms): 9,526 s on 16 vCPUs (AMD EPYC).", "search for the lowest product with the learned potential PET-MAD and D3(BJ) (84 atoms): 310 s on 16 vCPUs (AMD EPYC).", "rev-vdW-DF2 single point in our DFT code, with a search for lower electronic states, 2 runs (64 to 84 atoms): 469 to 839 s each on 16 vCPUs (AMD EPYC, Intel Xeon).", "RPBE single point in our DFT code, with a search for lower electronic states, 2 runs (64 to 84 atoms): 419 to 807 s each on 16 vCPUs (AMD EPYC, Intel Xeon).", "rev-vdW-DF2 single point of a molecule in our DFT code, with a search for lower electronic states (20 atoms): 29 s on 8 vCPUs (AMD EPYC).", "RPBE single point of a molecule in our DFT code, with a search for lower electronic states (20 atoms): 18 s on 8 vCPUs (AMD EPYC).", "rev-vdW-DF2 single points on 3 structures in our DFT code, with a search for lower electronic states (84 atoms): 1,844 s on 16 vCPUs (Intel Xeon).", "RPBE single points on 3 structures in our DFT code, with a search for lower electronic states (84 atoms): 1,761 s on 16 vCPUs (AMD EPYC).", "r²SCAN+rVV10 force constants by finite differences in our DFT code, 4 runs (64 to 84 atoms): 514 to 7,140 s each on 16 vCPUs (Intel Xeon).", "r²SCAN+rVV10 force constants by finite differences in our DFT code (20 atoms): 292 s on 8 vCPUs (AMD EPYC)."]}